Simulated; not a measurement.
{"formula": "Cd2FeSbO6", "space_group": "R3", "property": "electric field gradients and quadrupole couplings", "method": {"name": "r²SCAN+U (U = 2.5 eV on Fe)", "program": "dft", "known_error": "In our tests on 74 crystals, none a known magnet or with a U, 83 quadrupole couplings lay typically 10% from the measured ones, but small ones can be far off, and in four salts with nearly degenerate d orbitals Fe's Mössbauer splittings were mostly 1.6 to 3 times too large."}, "notes": ["The gradients are for atoms at rest. Vzz is the tensor's principal value of largest size. A coupling is the size of eQVzz/h, for the isotope's tabulated quadrupole moment Q (Stone, IAEA, INDC(NDS)-0833, 2021). A site's number counts its element's sites in the structure's order.", "Spin–orbit coupling is left out, which can move the gradients at and beside Sb. In our tests it moved some heavy elements' by next to nothing, and Bi's in Bi₂Se₃ by over half.", "The gradients are those of the magnetic state, whose order, uneven filling of the orbitals or slight distortion can give a site a gradient or an asymmetry that the structure's symmetry forbids. Where it makes a site's atoms differ, the largest is given. An NQR line leaves out the hyperfine field of that order, which would split it.", "The remaining notes are on the crystal's structure and ground state.", "In our tests on oxides, the gap in r²SCAN with a U missed measured ones by 0.5 eV on average, and was about as often too wide as too narrow.", "r²SCAN+U can choose the wrong magnetic order, or give one to a crystal that really has none."], "caution": "Some of these results are doubtful; see the notes after them.", "values": {"sites": {"Cd1": {"Vzz_1e21_V_per_m2": 4.81, "asymmetry": 0.0}, "Cd2": {"Vzz_1e21_V_per_m2": 2.93, "asymmetry": 0.01}, "Fe": {"Vzz_1e21_V_per_m2": 2.76, "asymmetry": 0.01}, "Sb": {"Vzz_1e21_V_per_m2": 1.72, "asymmetry": 0.0, "Vzz_axis": "along c", "isotope": "121Sb", "quadrupole_coupling_size_MHz": 22.6, "highest_NQR_line_MHz": 6.78}, "O1": {"Vzz_1e21_V_per_m2": 7.29, "asymmetry": 0.66, "isotope": "17O", "quadrupole_coupling_size_MHz": 4.51, "highest_NQR_line_MHz": 1.26}, "O2": {"Vzz_1e21_V_per_m2": 5.22, "asymmetry": 0.94, "isotope": "17O", "quadrupole_coupling_size_MHz": 3.23, "highest_NQR_line_MHz": 0.864}}}, "structure": {"cell": {"a": 5.355, "c": 14.949}, "sites": [["Cd", "3a", 0, 0, 0], ["Cd", "3a", 0, 0, 0.2687], ["Fe", "3a", 0, 0, 0.4789], ["Sb", "3a", 0, 0, 0.7892], ["O", "9b", 0.0103, 0.623, 0.0563], ["O", "9b", 0.0544, 0.3557, 0.5394]], "relaxed_in": "r²SCAN+U (U = 2.5 eV on Fe)", "starting_structure": "a calculated one, made by putting other elements into a structure from the Materials Project or the Crystallography Open Database and relaxing it with the learned potential PET-OMat"}, "ground_state": {"method": "r²SCAN+U", "program": "dft", "energy_above_hull_meV_per_atom": 0, "magnetic_order": "antiferromagnetic"}, "notes_on_the_results": {"notes": ["By Löwdin's projections, Sb's p orbital along the axis of Vzz holds 0.60 electrons, and the two across it 0.61 each on average. These counts move charge from anions to cations, so they compare only between sites with like neighbours, and to about 0.03 electron. In our tests an imbalance of under 0.2 electron followed the gradient poorly.", "Where the asymmetry is near 1, Vzz's sign and axis say little."]}, "run_times": {"this_property": ["r²SCAN+U single point with electric field gradients (20 atoms, 200 k-points, spin-polarised): 3.0 min on 16 vCPUs (Intel Xeon).", "r²SCAN+U single point (20 atoms, 200 k-points, spin-polarised): 2.3 min on 16 vCPUs (Intel Xeon).", "Together these used 84 vCPU-minutes."]}}